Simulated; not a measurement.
{"formula": "Li2CoW2O8", "space_group": "P-1", "property": "magnetic ordering temperature, exchange couplings and magnons", "method": {"name": "r²SCAN+U (U = 2.3 eV on Co and 3 eV on W) fit to collinear orders' energies, with a classical Monte Carlo", "program": "The DFT code and UppASD 6.0.2", "known_error": "On oxides and fluorides with a U it was mostly too low, and came within a quarter of the measured ordering temperature for 7 of 9 in our first test but only 1 of 11 in a second, where it gave 0.1 to 2 times the measured one, and it was far too high for a ferromagnetic iodide."}, "notes": ["The couplings are from the energies of collinear orders, with the relaxed crystal held. 14 runs were made, in cells of up to 26 atoms. The k-meshes have 36 to 40 points.", "They are fitted to E = −Σ J e·e over pairs of unit vectors, so a positive J favours parallel spins. There are 7 couplings, out to 7.6 Å, which take in those of longer bonds. They have as many terms as there are energies, so nothing tests the fit.", "The magnons are from linear spin-wave theory without anisotropy.", "The Curie–Weiss temperature is much rougher than an ordering temperature, and can have the wrong sign where couplings compete.", "A coupling's neighbours are the number of such pairs that an atom of its first site has, on average.", "With the same couplings, quantum spins S would have mean-field and Curie–Weiss temperatures (S + 1)/S times as large as these classical ones.", "With a U the couplings and magnons may still be too strong. Classical spins order too low, which can hide that in the temperature.", "The values leave out spin–orbit coupling.", "The remaining notes are on the crystal's structure and ground state.", "In our tests on oxides, the gap in r²SCAN with a U missed measured ones by 0.5 eV on average, and was about as often too wide as too narrow.", "r²SCAN+U can choose the wrong magnetic order, or give one to a crystal that really has none."], "structure": {"cell": {"a": 4.924, "b": 5.623, "c": 5.865, "alpha": 108.88, "beta": 91.54, "gamma": 115.61}, "sites": [["Li", "2i", 0.4692, 0.9301, 0.2549], ["Co", "1a", 0, 0, 0], ["W", "2i", 0.2366, 0.4657, 0.6658], ["O", "2i", 0.0137, 0.7522, 0.1922], ["O", "2i", 0.0507, 0.7215, 0.6663], ["O", "2i", 0.4571, 0.2769, 0.5432], ["O", "2i", 0.4697, 0.2414, 0.0781]], "relaxed_in": "r²SCAN+U (U = 2.3 eV on Co and 3 eV on W)", "starting_structure": "a measured one from the Crystallography Open Database"}, "values": {"neel_temperature_K": 7.2, "mean_field_temperature_K": 13, "curie_weiss_temperature_K": -12, "model_keeps_the_order": true, "magnon_bandwidth_meV": 2.4, "fastest_magnon_speed_km_per_s": 1.8, "slowest_magnon_speed_km_per_s": 0.27, "mean_spins_with_what_they_induce_μB": {"Co": 3.0}, "chief_couplings": [{"pair": "Co–Co", "distance_Å": 4.92, "neighbours": 2, "spins": "opposed", "J_meV": -0.31}, {"pair": "Co–Co", "distance_Å": 5.62, "neighbours": 2, "spins": "parallel", "J_meV": -0.08}, {"pair": "Co–Co", "distance_Å": 5.65, "neighbours": 2, "spins": "opposed", "J_meV": -0.14}, {"pair": "Co–Co", "distance_Å": 5.87, "neighbours": 2, "spins": "opposed", "J_meV": -0.03}, {"pair": "Co–Co", "distance_Å": 6.59, "neighbours": 2, "spins": "parallel", "J_meV": 0.12}, {"pair": "Co–Co", "distance_Å": 6.68, "neighbours": 2, "spins": "opposed", "J_meV": -1.1}, {"pair": "Co–Co", "distance_Å": 7.56, "neighbours": 2, "spins": "parallel", "J_meV": 0.0}]}, "ground_state": {"method": "r²SCAN+U", "program": "dft", "energy_above_hull_meV_per_atom": 0, "magnetic_order": "antiferromagnetic"}, "notes_on_the_results": {"notes": ["All of one atom's couplings add up to: Co +3.23 meV. In such a sum each counts as positive where it favours this order. In the model, parallel spins lie 3.2 meV per spin above this order, with the structure held.", "In the model this order is stable against every small turn, so no spiral, canting or other order lies lower."]}, "run_times": {"this_property": ["r²SCAN+U single point, 14 runs (26 atoms, spin-polarised): from 12 s to 23 s (both of those: 40 k-points) on 16 vCPUs (AMD EPYC), summing to 3.6 min.", "UppASD, classical Heisenberg Monte Carlo temperature scan with the model's ground state and spin waves (2 spins and 14 couplings per cell, supercells of some thousands of spins): 18 s on 16 vCPUs (AMD EPYC).", "Together these used 62 vCPU-minutes."]}}